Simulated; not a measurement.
{"series": "on hydroxylated monoclinic ZrO₂(-111), with 4.5 bridging OH per nm²: SiH₂L₂ binds at O–H and loses L as HL", "what_changes": "the ligand L", "about": "These values are gathered from the members' own records, and the series may have further members that aren't given here. A pair of members is compared in the methods that have both. The methods disagree on it if two put it in opposite orders, each by more than any stated margin, and it's otherwise too close to tell if one is within that margin. Signs are counted likewise. A percentage is null where the mean size is within the margin. Agreement between methods doesn't show that they're right.", "quantities": [{"quantity": "the largest rise on the whole way from the reactants to the products, any desorption included, in eV", "methods_and_checks": ["Plane-wave PAW DFT on slabs in the DFT code, with no zero-point terms. A learned potential proposed the structures, r²SCAN+rVV10 converged them, and any other method is a single point on those. This sort of step missed our check against measurements. Against 4 measured apparent activation energies, of silanes with silica's OH and of water with Al–CH₃, with zero-point terms added, r²SCAN+rVV10 was off by 0.27 eV on average (31% of their mean size), and too low in 2. On the same structures the error was 0.26 eV (30%) in HSE06-D3(BJ), 0.28 eV (33%) in rev-vdW-DF2, 0.48 eV (56%) in RPBE. Of 5 differences over 0.3 eV between those cases, r²SCAN+rVV10 had the right sign in 3, and was off by 0.45 eV (55%) on average. One reference was measured in supercritical CO₂, and one is our slope through two measured rates. No barrier of a metal precursor, or on a nitride, was checked. As a rough test of energies, one molecule's ligand exchanges in r²SCAN+rVV10 released this share of a whole cycle's measured heat, which includes the film's condensation: 72% for Al₂O₃. RPBE has no dispersion term, so can put a state that dispersion binds, as it does a large adsorbed molecule, far too high. The methods' agreement is therefore also counted without it."], "members": [{"member": "Cl", "note": "Its own record lists a doubt.", "r²SCAN+rVV10": 1.58, "HSE06-D3(BJ)": 1.61, "rev-vdW-DF2": 1.42, "RPBE": 0.84, "ωB97M-V": 1.59}, {"member": "NEt₂", "note": "Its own record lists a doubt. Its largest rise ends at a product far above its lowest.", "r²SCAN+rVV10": 1.31, "HSE06-D3(BJ)": 1.5, "rev-vdW-DF2": 1.1, "RPBE": 1.05, "ωB97M-V": 1.41}], "agreement": {"margin": 0.03, "all methods but RPBE": {"on_each_member's_sign": {"agree": 2, "disagree": 0}, "on_each_pair's_order": {"agree": 1, "disagree": 0}}, "all methods": {"on_each_member's_sign": {"agree": 2, "disagree": 0}, "on_each_pair's_order": {"agree": 0, "disagree": 1}}, "HSE06-D3(BJ) against r²SCAN+rVV10": {"on_each_member's_sign": {"agree": 2, "disagree": 0}, "on_each_pair's_order": {"agree": 1, "disagree": 0}, "mean_difference": 0.11, "mean_absolute_difference_as_percent_of_the_mean_size": 7.6, "mean_absolute_difference_in_changes_between_members_as_percent_of_their_mean_size": 59.3}, "rev-vdW-DF2 against r²SCAN+rVV10": {"on_each_member's_sign": {"agree": 2, "disagree": 0}, "on_each_pair's_order": {"agree": 1, "disagree": 0}, "mean_difference": -0.185, "mean_absolute_difference_as_percent_of_the_mean_size": 12.8, "mean_absolute_difference_in_changes_between_members_as_percent_of_their_mean_size": 18.5}, "ωB97M-V against r²SCAN+rVV10": {"on_each_member's_sign": {"agree": 2, "disagree": 0}, "on_each_pair's_order": {"agree": 1, "disagree": 0}, "mean_difference": 0.055, "mean_absolute_difference_as_percent_of_the_mean_size": 3.8, "mean_absolute_difference_in_changes_between_members_as_percent_of_their_mean_size": 33.3}, "RPBE against r²SCAN+rVV10": {"on_each_member's_sign": {"agree": 2, "disagree": 0}, "on_each_pair's_order": {"agree": 0, "disagree": 1}, "mean_difference": -0.5, "mean_absolute_difference_as_percent_of_the_mean_size": 34.6, "mean_absolute_difference_in_changes_between_members_as_percent_of_their_mean_size": 177.8}}}, {"quantity": "the adsorption energy, in eV", "methods_and_checks": ["Plane-wave PAW DFT on slabs in the DFT code, with no zero-point terms. A learned potential proposed the structures, r²SCAN+rVV10 converged them, and any other method is a single point on those. This sort of step missed our check against measurements. Against 4 measured apparent activation energies, of silanes with silica's OH and of water with Al–CH₃, with zero-point terms added, r²SCAN+rVV10 was off by 0.27 eV on average (31% of their mean size), and too low in 2. On the same structures the error was 0.26 eV (30%) in HSE06-D3(BJ), 0.28 eV (33%) in rev-vdW-DF2, 0.48 eV (56%) in RPBE. Of 5 differences over 0.3 eV between those cases, r²SCAN+rVV10 had the right sign in 3, and was off by 0.45 eV (55%) on average. One reference was measured in supercritical CO₂, and one is our slope through two measured rates. No barrier of a metal precursor, or on a nitride, was checked. As a rough test of energies, one molecule's ligand exchanges in r²SCAN+rVV10 released this share of a whole cycle's measured heat, which includes the film's condensation: 72% for Al₂O₃. RPBE has no dispersion term, so can put a state that dispersion binds, as it does a large adsorbed molecule, far too high. The methods' agreement is therefore also counted without it."], "members": [{"member": "Cl", "note": "Its own record lists a doubt. In its adsorbed state a bond of the surface's own has already changed.", "r²SCAN+rVV10": -1.85, "HSE06-D3(BJ)": -2.18, "rev-vdW-DF2": -1.5, "RPBE": -0.32, "ωB97M-V": -1.9}, {"member": "NEt₂", "note": "Its own record lists a doubt. In its adsorbed state a bond of the surface's own has already changed. Its largest rise ends at a product far above its lowest.", "r²SCAN+rVV10": -1.87, "HSE06-D3(BJ)": -2.33, "rev-vdW-DF2": -1.47, "RPBE": 0.79, "ωB97M-V": -2.01}], "agreement": {"margin": 0.03, "all methods but RPBE": {"on_each_member's_sign": {"agree": 2, "disagree": 0}, "on_each_pair's_order": {"agree": 0, "disagree": 0, "too_close_to_tell": 1}}, "all methods": {"on_each_member's_sign": {"agree": 1, "disagree": 1}, "on_each_pair's_order": {"agree": 0, "disagree": 1}}, "HSE06-D3(BJ) against r²SCAN+rVV10": {"on_each_member's_sign": {"agree": 2, "disagree": 0}, "on_each_pair's_order": {"agree": 0, "disagree": 0, "too_close_to_tell": 1}, "mean_difference": -0.395, "mean_absolute_difference_as_percent_of_the_mean_size": 21.2, "mean_absolute_difference_in_changes_between_members_as_percent_of_their_mean_size": null}, "rev-vdW-DF2 against r²SCAN+rVV10": {"on_each_member's_sign": {"agree": 2, "disagree": 0}, "on_each_pair's_order": {"agree": 0, "disagree": 0, "too_close_to_tell": 1}, "mean_difference": 0.375, "mean_absolute_difference_as_percent_of_the_mean_size": 20.2, "mean_absolute_difference_in_changes_between_members_as_percent_of_their_mean_size": null}, "ωB97M-V against r²SCAN+rVV10": {"on_each_member's_sign": {"agree": 2, "disagree": 0}, "on_each_pair's_order": {"agree": 0, "disagree": 0, "too_close_to_tell": 1}, "mean_difference": -0.095, "mean_absolute_difference_as_percent_of_the_mean_size": 5.1, "mean_absolute_difference_in_changes_between_members_as_percent_of_their_mean_size": null}, "RPBE against r²SCAN+rVV10": {"on_each_member's_sign": {"agree": 1, "disagree": 1}, "on_each_pair's_order": {"agree": 0, "disagree": 0, "too_close_to_tell": 1}, "mean_difference": 2.1, "mean_absolute_difference_as_percent_of_the_mean_size": 112.6, "mean_absolute_difference_in_changes_between_members_as_percent_of_their_mean_size": null}}}, {"quantity": "the reaction energy, in eV", "methods_and_checks": ["Plane-wave PAW DFT on slabs in the DFT code, with no zero-point terms. A learned potential proposed the structures, r²SCAN+rVV10 converged them, and any other method is a single point on those. This sort of step missed our check against measurements. Against 4 measured apparent activation energies, of silanes with silica's OH and of water with Al–CH₃, with zero-point terms added, r²SCAN+rVV10 was off by 0.27 eV on average (31% of their mean size), and too low in 2. On the same structures the error was 0.26 eV (30%) in HSE06-D3(BJ), 0.28 eV (33%) in rev-vdW-DF2, 0.48 eV (56%) in RPBE. Of 5 differences over 0.3 eV between those cases, r²SCAN+rVV10 had the right sign in 3, and was off by 0.45 eV (55%) on average. One reference was measured in supercritical CO₂, and one is our slope through two measured rates. No barrier of a metal precursor, or on a nitride, was checked. As a rough test of energies, one molecule's ligand exchanges in r²SCAN+rVV10 released this share of a whole cycle's measured heat, which includes the film's condensation: 72% for Al₂O₃. RPBE has no dispersion term, so can put a state that dispersion binds, as it does a large adsorbed molecule, far too high. The methods' agreement is therefore also counted without it."], "members": [{"member": "Cl", "note": "Its own record lists a doubt.", "r²SCAN+rVV10": -1.02, "HSE06-D3(BJ)": -1.35, "rev-vdW-DF2": -0.8, "RPBE": -0.1, "ωB97M-V": -1.06}, {"member": "NEt₂", "note": "Its own record lists a doubt. Its largest rise ends at a product far above its lowest.", "r²SCAN+rVV10": -1.41, "HSE06-D3(BJ)": -1.54, "rev-vdW-DF2": -1.21, "RPBE": -0.33, "ωB97M-V": -1.47}], "agreement": {"margin": 0.03, "all methods but RPBE": {"on_each_member's_sign": {"agree": 2, "disagree": 0}, "on_each_pair's_order": {"agree": 1, "disagree": 0}}, "all methods": {"on_each_member's_sign": {"agree": 2, "disagree": 0}, "on_each_pair's_order": {"agree": 1, "disagree": 0}}, "HSE06-D3(BJ) against r²SCAN+rVV10": {"on_each_member's_sign": {"agree": 2, "disagree": 0}, "on_each_pair's_order": {"agree": 1, "disagree": 0}, "mean_difference": -0.23, "mean_absolute_difference_as_percent_of_the_mean_size": 18.9, "mean_absolute_difference_in_changes_between_members_as_percent_of_their_mean_size": 51.3}, "rev-vdW-DF2 against r²SCAN+rVV10": {"on_each_member's_sign": {"agree": 2, "disagree": 0}, "on_each_pair's_order": {"agree": 1, "disagree": 0}, "mean_difference": 0.21, "mean_absolute_difference_as_percent_of_the_mean_size": 17.3, "mean_absolute_difference_in_changes_between_members_as_percent_of_their_mean_size": 5.1}, "ωB97M-V against r²SCAN+rVV10": {"on_each_member's_sign": {"agree": 2, "disagree": 0}, "on_each_pair's_order": {"agree": 1, "disagree": 0}, "mean_difference": -0.05, "mean_absolute_difference_as_percent_of_the_mean_size": 4.1, "mean_absolute_difference_in_changes_between_members_as_percent_of_their_mean_size": 5.1}, "RPBE against r²SCAN+rVV10": {"on_each_member's_sign": {"agree": 2, "disagree": 0}, "on_each_pair's_order": {"agree": 1, "disagree": 0}, "mean_difference": 1.0, "mean_absolute_difference_as_percent_of_the_mean_size": 82.3, "mean_absolute_difference_in_changes_between_members_as_percent_of_their_mean_size": 41.0}}}]}